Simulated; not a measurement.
{"formula": "C10H6N2O4", "space_group": "P-1", "property": "refractive index and optical absorption", "method": {"name": "r²SCAN+rVV10 by independent particles, moved to HSE06's gap, without excitons, local fields, phonons or spin–orbit coupling", "program": "dft", "known_error": "In our tests on three crystals of molecules or rare-gas atoms the refractive index was 6 to 9% too high, partly because their relaxed cells are denser than the measured ones."}, "notes": ["Local fields, which are strong in a molecule or a molecular ion, would lower the index most along its bonds, and can halve the birefringence, though they hardly changed a carbonate's.", "The onsets rest on HSE06's gap, which is too narrow in such crystals, and leave out excitons, which lower a real edge and so take back much of that error, or reverse it. In our two tests, that gap lay 0.3 and 0.4 eV above the measured edge of absorption.", "Coordinates of k are in the reciprocal axes of the conventional cell.", "The remaining notes are on the crystal's structure and ground state.", "In a crystal of molecules, the gap in r²SCAN+rVV10 was typically 35 to 45% narrower than by G₀W₀ in our tests."], "caution": "The crystal's structure or ground state is in some doubt; see the notes after the results.", "structure": {"cell": {"a": 7.494, "b": 7.036, "c": 9.085, "alpha": 111.64, "beta": 104.01, "gamma": 91.12}, "sites": [["C", "2i", 0.0243, 0.192, 0.2433], ["C", "2i", 0.0602, 0.3358, 0.177], ["C", "2i", 0.0997, 0.2274, 0.4065], ["C", "2i", 0.1722, 0.5161, 0.2766], ["C", "2i", 0.2165, 0.4107, 0.5133], ["C", "2i", 0.2526, 0.5579, 0.4452], ["C", "2i", 0.3006, 0.468, 0.6851], ["C", "2i", 0.3696, 0.7424, 0.5438], ["C", "2i", 0.417, 0.6471, 0.7798], ["C", "2i", 0.4511, 0.7816, 0.7063], ["H", "2i", 0.0009, 0.6967, 0.952], ["H", "2i", 0.0692, 0.1127, 0.4519], ["H", "2i", 0.0653, 0.95, 0.8345], ["H", "2i", 0.2041, 0.6288, 0.2285], ["H", "2i", 0.3965, 0.8512, 0.4907], ["H", "2i", 0.4818, 0.6819, 0.908], ["O", "2i", 0.2071, 0.159, 0.6979], ["O", "2i", 0.293, 0.4278, 0.9242], ["O", "2i", 0.3349, 0.0112, 0.0551], ["O", "2i", 0.4021, 0.9061, 0.2556], ["N", "2i", 0.2648, 0.3424, 0.7747], ["N", "2i", 0.4203, 0.0322, 0.1943]], "relaxed_in": "r²SCAN+rVV10", "starting_structure": "a measured one from the Crystallography Open Database"}, "values": {"refractive_index_at_long_wavelengths": 1.99, "electronic_permittivity": 3.95, "refractive_index_at_589_nm": 2.15, "refractive_index_at_589_nm_by_polarisation": {"at 27° from a": 1.54, "at 33° from b": 2.26, "at 57° from c": 2.52}, "birefringence_at_long_wavelengths": 0.771, "birefringence_at_589_nm": 0.981, "abbe_number": 6.0, "onset_of_direct_absorption_at_1_per_μm_eV": 2.87, "onset_above_band_gap_eV": 0.04, "onset_of_direct_absorption_at_10_per_μm_eV": 2.91, "direct_absorption_at_589_nm_per_μm": 0, "efficiency_of_an_ideal_solar_cell_0.5_μm_thick_by_direct_absorption_percent": 6.1}, "ground_state": {"method": "r²SCAN+rVV10", "program": "dft", "energy_above_hull_meV_per_atom": 511, "magnetic_order": "none"}, "notes_on_the_results": {"notes": ["Every transition is moved up by 0.68 eV, which makes the least direct gap 2.87 eV, as in HSE06. The band gap in HSE06 is 2.84 eV, and without phonons nothing is absorbed between the two.", "The transition across r²SCAN+rVV10's least direct gap, at a point near k = (0.01, −0.22, 0.07), is weak: its Kane energy 2|p|²/m is 0.16 eV, as a mean over polarisations. The first transition at that point whose mean Kane energy is 1 eV or more lies 1.78 eV higher. But absorption is strong just above that gap, so the transition across the least direct gap doesn't describe the edge.", "Some polarisation reaches 1 per μm at 2.87 eV, and at 3.16 eV all of them do, a spread of 0.29 eV. The first polarisation lies at 29° from c and the last at 27° from a, 84° apart.", "Up to 10 eV, the mean ε₂, smoothed by 0.1 eV, has 6 peaks, of which the lowest in energy and the most prominent are 4.4 at 3.3 eV, 4.4 at 4.0 eV, 6.5 at 5.7 eV and 1.6 at 8.3 eV.", "Sunlight (AM1.5G) offers 2.8 mA/cm² above the band gap of 2.84 eV, of which a film 500 nm thick on a mirror, with no reflection at its front, absorbs 2.6. With only the radiative loss of a perfect absorber with that gap, a film's efficiency would be 6.1%.", "The remaining notes are on the crystal's structure and ground state.", "The crystal's relaxation moved far from the starting structure.", "Its volume ends 10% smaller and its cell's b ends 9% shorter than in the measured structure from which it began. The calculation leaves out thermal and zero-point expansion."]}, "run_times": {"this_property": ["HSE06 single point with band energies (44 atoms, 36 k-points, bands at 9 k-points): 26 s on 32 vCPUs (AMD EPYC).", "r²SCAN+rVV10 single point with independent-particle optics (44 atoms, 48 k-points, 185 bands, k·p interpolation between the k-points): 34 s on 16 vCPUs (AMD EPYC).", "r²SCAN+rVV10 single point with independent-particle optics (44 atoms, 48 k-points, 1 k-point for the optics, 57 empty bands): 24 s on 16 vCPUs (AMD EPYC).", "Together these used 29 vCPU-minutes."]}}